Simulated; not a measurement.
{"formula": "Cr(PO4)F", "space_group": "C2/c", "property": "band gap", "method": {"name": "HSE06, without phonons or spin–orbit coupling", "program": "dft", "known_error": "In our tests on 44 magnetic insulators of 3d metals, HSE06 missed the measured gap, mostly an edge of absorption, by 0.7 eV on average, and was usually too wide."}, "notes": ["HSE06 can hold up moments and open a false gap in a compound that is really a metal, as many with one d electron or a mixed valence are.", "The remaining notes are on the crystal's structure and ground state.", "r²SCAN+U can choose the wrong magnetic order, or give one to a crystal that really has none."], "values": {"band_gap_eV": 1.34, "gap_type": "direct", "valence_top_at": "Γ", "conduction_bottom_at": "Γ", "least_direct_gap_eV": 1.34, "sizes_of_the_largest_moments_within_atomic_spheres_μB": {"Cr": 1.73}}, "structure": {"cell": {"a": 6.629, "b": 7.761, "c": 7.128, "beta": 117.02}, "sites": [["Cr", "4a", 0, 0, 0], ["P", "4e", 0, 0.3295, 0.25], ["O", "8f", 0.083, 0.2177, 0.1201], ["O", "8f", 0.1928, 0.4434, 0.4022], ["F", "4e", 0, 0.9121, 0.25]], "relaxed_in": "r²SCAN+U (U = 1 eV on Cr)", "starting_structure": "a calculated one from the Alexandria database"}, "ground_state": {"method": "r²SCAN+U", "program": "dft", "energy_above_hull_meV_per_atom": 45, "band_gap_eV": 0.08, "magnetic_order": "ferromagnetic"}, "notes_on_the_results": {"notes": ["Both edges belong to the majority spin."]}, "run_times": {"this_property": ["HSE06 single point with band energies, 2 runs (14 atoms, 45 k-points, spin-polarised): 43 s (bands at 9 k-points) and 49 s (bands at 5 k-points) on 16 vCPUs (AMD EPYC)."]}}